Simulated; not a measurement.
{"formula": "Pd8Ga2S", "space_group": "C2/m", "property": "relaxed structure and formation energy", "method": {"name": "r²SCAN", "program": "dft", "known_error": "On alloys and other crystals with few anions or none in our tests, it missed measured formation enthalpies by 0.05 eV per atom and volumes by 1.5% on average. Its competing phases and elements may have used any of our builds. Put on one zero, their energies agreed within 0.13 meV per atom in nine of ten, but about one magnetic run in fifty ended in another state."}, "notes": ["A learned potential took the relaxation's first steps, and DFT finished it. No distortion of lower symmetry was looked for, except any that an order of spins or orbitals brings, so the crystal may be unstable against one.", "The hull is built from a list of measured and predicted phases of these elements, in the same method. Most of those were relaxed by a learned potential and then loosely by DFT, which in a few left the potential's cell as it was.", "In our tests the cohesive energies of 22 transition metals missed by 0.4 eV per atom on average, and a compound carries its elements' errors in proportion.", "The states at the Fermi level are averaged over about 0.1 eV.", "A label such as Pd1 counts that element's sites, in the structure's order.", "Our list of phases has no other structure of this formula, so none was compared."], "structure": {"cell": {"a": 14.962, "b": 4.18, "c": 5.511, "beta": 107.55}, "sites": [["Pd", "4i", 0.0979, 0, 0.4309], ["Pd", "4i", 0.1534, 0, 0.9553], ["Pd", "4i", 0.2913, 0, 0.7036], ["Pd", "4i", 0.4767, 0, 0.2289], ["Ga", "4i", 0.3169, 0, 0.285], ["S", "2a", 0, 0, 0]], "relaxed_in": "r²SCAN", "before_relaxation": {"source": "a calculated one from the Alexandria database", "space_group": "C2/m", "cell": {"a": 15.031, "b": 4.239, "c": 5.548, "beta": 107.51}, "sites": [["Pd", "4i", 0.0987, 0, 0.4301], ["Pd", "4i", 0.1524, 0, 0.9547], ["Pd", "4i", 0.2924, 0, 0.7061], ["Pd", "4i", 0.4785, 0, 0.2302], ["Ga", "4i", 0.3169, 0, 0.2834], ["S", "2a", 0, 0, 0]]}}, "values": {"formation_energy_eV_per_atom": -0.428, "energy_above_hull_meV_per_atom": 34, "cohesive_energy_eV_per_atom": 4.19, "band_gap_eV": 0.0, "states_at_fermi_level_per_eV_per_atom": 0.39, "unenhanced_sommerfeld_coefficient_mJ_per_K2_per_mol_of_atoms": 0.91, "density_g_per_cm3": 10.34, "volume_Å3_per_atom": 14.94, "magnetic_order": "none", "dimensions_of_bonding": 3, "is_polar": false, "nearest_neighbours_Å": {"Pd–S": 2.38, "Pd–Ga": 2.45}, "neighbours": {"Pd1": "1 S at 2.38 Å, 2 Ga at 2.69 Å and 10 Pd at 2.76 to 3.24 Å", "Pd2": "1 S at 2.38 Å, 3 Ga (1 at 2.57 and 2 at 2.58 Å) and 7 Pd at 2.76 to 2.98 Å", "Pd3": "4 Ga (1 at 2.45, 2 at 2.66 and 1 at 3.11 Å) and 8 Pd at 2.77 to 3.04 Å", "Pd4": "1 Ga at 2.50 Å, 2 S at 2.52 Å and 8 Pd (6 at 2.77 to 2.86 and 2 at 3.22 Å)", "Ga": "10 Pd (9 at 2.45 to 2.69 and 1 at 3.11 Å)", "S": "8 Pd (4 at 2.38 and 4 at 2.52 Å) [SPd₈ cube]"}, "shortest_distances_of_other_pairs_Å": {"Ga–Ga": 3.8}, "lowest_mixture_of_other_formulas": [{"formula": "Pd13Ga5", "space_group": "C2/m", "share_of_atoms": 0.654, "formation_energy_eV_per_atom": -0.558, "structure_is_from": "the Materials Project"}, {"formula": "Pd3S", "space_group": "Cmcm", "share_of_atoms": 0.262, "formation_energy_eV_per_atom": -0.27, "structure_is_from": "the Materials Project"}, {"formula": "Pd16S7", "space_group": "I-43m", "share_of_atoms": 0.084, "formation_energy_eV_per_atom": -0.315, "structure_is_from": "the Materials Project"}], "energy_above_that_mixture_meV_per_atom": 34}, "notes_on_the_results": {"notes": ["The formation energy is relative to fcc Pd (ferromagnetic in r²SCAN, unlike the real metal; the moments lower that metal by about 10 meV per Pd atom), α-Ga and orthorhombic S₈.", "No lower state came from starting with parallel spins."]}, "run_times": {"relaxation_and_ground_state": ["The learned potential PET-MAD, first guess at the structure, which DFT may not use (11 atoms): 17 s on 4 vCPUs (Intel Xeon).", "r²SCAN single point, 2 runs (11 atoms): 13 s (200 k-points, light settings) and 19 s (72 k-points, spin-polarised) on 4 vCPUs (AMD EPYC).", "r²SCAN single point, 3 runs (11 atoms): from 10 s (200 k-points, spin-polarised, light settings) to 11 s (576 k-points) on 16 vCPUs (AMD EPYC), summing to 32 s.", "r²SCAN relaxation (11 atoms, 243 k-points, 5 steps): 12 s on 16 vCPUs (AMD EPYC).", "r²SCAN single point with band energies (11 atoms, 288 k-points, bands at 372 k-points): 16 s on 16 vCPUs (AMD EPYC).", "Together these used 19 vCPU-minutes."]}}